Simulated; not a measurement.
{"formula": "Ta2V4Ge3N3", "space_group": "C2/c", "property": "Bader charges", "method": {"name": "r²SCAN, with Bader's analysis of the density", "program": "our DFT code", "known_error": "In our tests on over 100 crystals, our DFT code's and VASP's mean charges of an element differed by 0.01 e in the median, and by about 0.3 e at most, in perchlorates, where our DFT code's match a calculation with all the electrons."}, "notes": ["A Bader charge is not an oxidation state: in a salt it's usually smaller, and in an alloy it also counts how the atoms share the space.", "Our own script averages the atoms' charges, and gives any maximum of the density on a bond between two like atoms of a non-metal or metalloid to those atoms.", "Electrons between the atoms, as in an electride, count as an atom's unless the density has a maximum there.", "The values leave out spin–orbit coupling.", "The remaining notes are on the crystal's structure and ground state.", "r²SCAN can give a metal moments that are too large, or that the real one lacks, and can choose the wrong order."], "structure": {"cell": {"a": 9.215, "b": 5.317, "c": 12.575, "beta": 104.28}, "sites": [["Ta", "8f", 0.0514, 0.0847, 0.9001], ["V", "8f", 0.1114, 0.419, 0.0841], ["V", "8f", 0.2209, 0.4144, 0.4164], ["Ge", "4e", 0, 0.547, 0.25], ["Ge", "8f", 0.1843, 0.1011, 0.2496], ["N", "4c", 0.25, 0.25, 0], ["N", "8f", 0.0822, 0.2473, 0.5]], "relaxed_in": "r²SCAN", "starting_structure": "a calculated one from the Open Quantum Materials Database"}, "values": {"mean_charges_e": {"Ta": 1.59, "V": 1.22, "Ge": -0.9, "N": -1.8}, "mean_basin_volumes_Å3": {"Ta": 12.9, "V": 9.3, "Ge": 18.6, "N": 10.2}}, "ground_state": {"method": "r²SCAN", "program": "our DFT code", "energy_above_hull_meV_per_atom": 118, "magnetic_order": "antiferromagnetic"}, "run_times": {"this_property": ["Our DFT code, r²SCAN single point with Bader charges (24 atoms, 288 k-points, spin-polarised): 5.0 min on 16 vCPUs (Intel Xeon)."]}}